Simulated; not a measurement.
{"formula": "Y7Pt2Bi2", "space_group": "Imm2", "property": "magnetic ground state among collinear orders", "method": {"name": "r²SCAN", "program": "dft", "known_error": "On metals with no moment on V to Ni or in an f shell in our tests, it told rightly whether a magnet has a net moment or is an antiferromagnet in 4 of 7, gave moments to 7 of 18 that have no magnetic order, and made weak magnets' moments several times too large. Its competing phases and elements may have used any of our builds. Put on one zero, their energies agreed within 0.13 meV per atom in nine of ten, but about one magnetic run in fifty ended in another state."}, "notes": ["The moments are spins alone, and a site's is that within a sphere whose radius is about 0.4 of its atom's shortest bond.", "A label such as Y1 counts that element's sites, in the structure's order.", "The values with spin–orbit coupling rest on a further run, with no atom moved and the spins started along c. All the others leave it out.", "r²SCAN can give a metal moments that are too large, or that the real one lacks, and can choose the wrong order."], "caution": "Some of these results are doubtful; see the notes after them.", "values": {"magnetic_order": "antiferromagnetic", "kind_of_order_is_decided_in_this_method": true, "net_moment_μB_per_formula_unit": 0.0, "site_moments_μB": {"Y1": [0.34, -0.34], "Y2": [0.12, -0.12], "Y3": [0.09, -0.09], "Y4": [0.07, -0.07]}, "with_spin_orbit": {"sizes_of_spin_moments_μB": {"Y": {"from": 0.07, "to": 0.34}}}, "without_it_on_the_same_k_points": {"sizes_of_spin_moments_μB": {"Y": {"from": 0.07, "to": 0.34}}}, "list_of_orders": [{"order": "the ground state's order (spins opposed in all of the Y1–Y1 pairs at 9.53 Å)", "energy_meV_per_magnetic_atom": -5.9}, {"order": "spins opposed in half of the Y1–Y1 pairs at 9.53 Å", "energy_meV_per_magnetic_atom": -5.3}, {"order": "parallel spins", "energy_meV_per_magnetic_atom": 0}, {"order": "no moments", "energy_meV_per_magnetic_atom": 204}]}, "structure": {"cell": {"a": 4.029, "b": 15.884, "c": 9.7}, "sites": [["Y", "2a", 0, 0, 0], ["Y", "4d", 0, 0.1267, 0.411], ["Y", "4d", 0, 0.3126, 0.6195], ["Y", "4d", 0, 0.3564, 0.2646], ["Pt", "4d", 0, 0.2392, 0.923], ["Bi", "2a", 0, 0, 0.6645], ["Bi", "2b", 0, 0.5, 0.7522]], "relaxed_in": "r²SCAN", "starting_structure": "a calculated one from the Alexandria database"}, "ground_state": {"method": "r²SCAN", "program": "dft", "energy_above_hull_meV_per_atom": 56}, "notes_on_the_results": {"notes": ["By their coarse meshes of k-points, the list's energies can be several meV off.", "Spins are parallel out to 8.06 Å, and opposed in all of the Y1–Y1 pairs at 9.52 Å and in none at 9.70 Å. The spins form alternating (010) layers, 7.9 Å apart.", "This is the lowest state found from five collinear starts. The list's distances and energies, per magnetic atom, are from rougher runs with fewer k-points, on the structure relaxed from parallel spins. With the two compared states relaxed and with the full k-points, this state lies 6.9 meV per magnetic atom below parallel spins. The atoms that count as magnetic here are 1/7 of the Y."]}}